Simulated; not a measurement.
{"formula": "Cs3RbCu2As2", "space_group": "Pm", "property": "effective masses", "method": {"name": "r²SCAN+rVV10 without spin–orbit coupling or phonons, as the bare bands' conductivity masses, averaged over each edge's carriers at 300 K", "program": "The DFT code and BoltzTraP2 26.3.1", "known_error": "In our tests against HSE06 with spin–orbit coupling, r²SCAN's mean masses were 8% off for the electrons of 12 semiconductors and 13% off for the holes of nine, which were mostly too light."}, "notes": ["A carrier's mass is the harmonic mean over directions.", "The distance to the next band is the least at one k-point, among the states within 0.1 eV of the edge.", "Coordinates of k are in the reciprocal axes of the conventional cell."], "caution": "The crystal's structure or ground state is in some doubt; see the notes after the results.", "values": {"electron_mass_mₑ": 0.42, "electron_masses_by_direction_mₑ": {"along b": 0.37, "at 17° from the normal to the ab plane": 0.39, "at 17° from a": 0.52}, "electron_density_of_states_mass_mₑ": 0.41, "effective_density_of_conduction_states_at_300_K_per_cm3": 6.6e+18, "conduction_bottom_at": "zone-boundary point k = (0, 0, 0.5)", "distance_to_the_next_conduction_band_eV": 0.58, "hole_mass_mₑ": 1.6, "hole_masses_by_direction_mₑ": {"at 7° from [10−1]": 1.1, "along b": 1.4, "along [101]": 3.8}, "hole_density_of_states_mass_mₑ": 1.5, "effective_density_of_valence_states_at_300_K_per_cm3": 4.7e+19, "valence_top_at": "Γ", "distance_to_the_next_valence_band_eV": 0.58}, "structure": {"cell": {"a": 6.354, "b": 6.27, "c": 7.056, "beta": 110.68}, "sites": [["Cs", "1a", 0, 0, 0], ["Cs", "1a", 0.351, 0, 0.6766], ["Cs", "1b", 0.08, 0.5, 0.3386], ["Rb", "1b", 0.7374, 0.5, 0.659], ["Cu", "2c", 0.5397, 0.2472, 0.1738], ["As", "1a", 0.7485, 0, 0.4082], ["As", "1b", 0.3472, 0.5, 0.9364]], "relaxed_in": "r²SCAN+rVV10", "starting_structure": "a calculated one from the Open Quantum Materials Database"}, "ground_state": {"method": "r²SCAN+rVV10", "program": "dft", "energy_above_hull_meV_per_atom": 4, "magnetic_order": "none"}, "notes_on_the_results": {"notes": ["The remaining notes are on the crystal's structure and ground state.", "The crystal's relaxation moved far from the starting structure.", "At its size, the gap in r²SCAN+rVV10 is typically 20 to 40% too narrow, by our tests, and can be under half the real one."]}, "run_times": {"this_property": ["r²SCAN+rVV10 single point with band energies, 5 runs (8 atoms, 36 k-points): from 11 s (bands at 66 k-points) to 33 s (bands at 320 k-points) on 16 vCPUs (Intel Xeon), summing to 1.9 min.", "r²SCAN+rVV10 single point with band energies (8 atoms, 36 k-points, bands at 46 k-points): 22 s on 4 vCPUs (Intel Xeon).", "BoltzTraP2, band interpolation and Boltzmann transport (8 atoms, 3 bands, 568 irreducible k-points): 30 s on 4 vCPUs (AMD EPYC).", "Together these used 34 vCPU-minutes."]}}